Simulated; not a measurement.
{"formula": "RbK2GdF6", "space_group": "C2/m", "property": "Mössbauer parameters", "of": {"nucleus": "155Gd"}, "method": {"name": "r²SCAN", "program": "dft", "known_error": "In our tests its isomer shifts missed 17 measured ones by 0.02 mm/s on average, of a range of 0.7."}, "notes": ["The parameters are for atoms at rest. Velocities are for the γ ray of 86.5 keV. The coupling is eQVzz, for the ground level's tabulated quadrupole moment Q of +1270 mb (Stone, IAEA, INDC(NDS)-0833, 2021).", "The isomer shift is against a source in SmPd₃, from the density at the nucleus by a straight line that is fitted to the measured shifts of 17 sites. Thirteen of those sites are in closely related silicides, and none is in an oxide. In our tests on three metals, Vzz was 0.4 to 1.6 times the measured one.", "Spin–orbit coupling is left out, which can move the gradients at and beside Gd. In our tests it moved some heavy elements' by next to nothing, and Bi's in Bi₂Se₃ by over half.", "The gradients are those of the magnetic state, whose order, uneven filling of the orbitals or slight distortion can give a site a gradient or an asymmetry that the structure's symmetry forbids.", "The remaining notes are on the crystal's structure and ground state.", "The gap of a halide in r²SCAN is typically 25 to 35% too narrow, by our tests.", "r²SCAN can choose the wrong magnetic order, or give one to a crystal that really has none."], "caution": "The crystal's structure or ground state is in some doubt; see the notes after the results.", "structure": {"cell": {"a": 11.291, "b": 6.633, "c": 6.584, "beta": 123.82}, "sites": [["Rb", "2a", 0, 0, 0], ["K", "4i", 0.2471, 0, 0.7111], ["Gd", "2d", 0, 0.5, 0.5], ["F", "4i", 0.2898, 0, 0.143], ["F", "8j", 0.0833, 0.2686, 0.3672]], "relaxed_in": "r²SCAN", "starting_structure": "a calculated one from the Open Quantum Materials Database"}, "values": {"sites": {"Gd": {"isomer_shift_mm_per_s": 0.55, "quadrupole_coupling_mm_per_s": -1.89, "Vzz_1e21_V_per_m2": -4.3, "asymmetry": 0.66, "Vzz_axis": "along a"}}}, "ground_state": {"method": "r²SCAN", "program": "dft", "energy_above_hull_meV_per_atom": 54, "magnetic_order": "ferromagnetic", "kind_of_order_is_decided_in_this_method": false}, "notes_on_the_results": {"notes": ["No hyperfine field is given, since in our tests at Eu and Gd its contact part was 3 to 8 times the whole measured field.", "The remaining notes are on the crystal's structure and ground state.", "The magnetic order is undecided, since the lowest states are too close to rank with confidence.", "The gap depends on the order: in r²SCAN and on the same k-points, another state, with opposed spins and no net moment, has a gap that is 0.06 eV wider."]}, "run_times": {"this_property": ["r²SCAN single point with electric field gradients (10 atoms, 6×6×6 k-mesh, spin-polarised): 31 s on 16 vCPUs (Intel Xeon)."]}}